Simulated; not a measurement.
{"formula": "Sr4Sn3O10", "space_group": "I4/mmm", "property": "shifts of the vibrations at Γ with pressure", "method": {"name": "harmonic modes at Γ, from force constants by perturbation theory in r²SCAN, in cells with 2% less and more volume, with the shape and atoms relaxed", "program": "The DFT code, with our own scripts for the modes and their slopes", "known_error": "In our tests on 14 insulators without moments, half of 62 measured slopes, all under 10 cm⁻¹ per GPa, were met within 0.4, and nine in ten within 1.1."}, "notes": ["A Grüneisen parameter is −d ln ν/d ln V, and a slope is that times the frequency over the bulk modulus, both at zero pressure and 0 K.", "In our tests, two codes' Grüneisen parameters differed by up to 0.15 for lines above 170 cm⁻¹, and mostly by up to 0.4 for those from 90 to 150, and none under 90 was compared. For a line near 90 cm⁻¹ that pressure softens fast, they were −5.9 and −4.4.", "Polar modes are taken at their transverse frequencies.", "Wavevectors q are in the reciprocal axes of the conventional cell.", "The values leave out spin–orbit coupling.", "The remaining notes are on the crystal's structure and ground state.", "The gap in r²SCAN is typically 20 to 30% too narrow, by our tests."], "caution": "Some of these results are doubtful; see the notes after them.", "values": {"highest_mode_slope_cm-1_per_GPa": 7.4, "highest_mode_gruneisen_parameter": 1.43, "least_gruneisen_parameter_of_modes_from_50_cm-1": 0.33, "modes": [{"frequency_cm-1": 64, "symmetry": "Eg", "allowed_in": "Raman", "gruneisen_parameter": 1.6, "slope_cm-1_per_GPa": 0.7, "kinetic_energy_and_motion": "Sr 65%, Sn 27%"}, {"frequency_cm-1": 66, "symmetry": "Eu", "allowed_in": "infrared", "gruneisen_parameter": 3.9, "slope_cm-1_per_GPa": 1.8, "kinetic_energy_and_motion": "Sr 84%"}, {"frequency_cm-1": 78, "symmetry": "Eg", "allowed_in": "Raman", "gruneisen_parameter": 4.3, "slope_cm-1_per_GPa": 2.3, "kinetic_energy_and_motion": "Sr 85%"}, {"frequency_cm-1": 93, "symmetry": "Eu", "allowed_in": "infrared", "gruneisen_parameter": 4.8, "slope_cm-1_per_GPa": 3.0, "kinetic_energy_and_motion": "Sr 48%, O 31%, Sn 21%"}, {"frequency_cm-1": 109, "symmetry": "Eg", "allowed_in": "Raman", "gruneisen_parameter": 4.1, "slope_cm-1_per_GPa": 3.1, "kinetic_energy_and_motion": "Sr 40%, O 31%, Sn 29%"}, {"frequency_cm-1": 112, "symmetry": "Eu", "allowed_in": "infrared", "gruneisen_parameter": 2.2, "slope_cm-1_per_GPa": 1.7, "kinetic_energy_and_motion": "Sn 46%, O 37%, Sr 18%"}, {"frequency_cm-1": 124, "symmetry": "A2u", "allowed_in": "infrared", "gruneisen_parameter": 3.2, "slope_cm-1_per_GPa": 2.7, "kinetic_energy_and_motion": "Sr 72%"}, {"frequency_cm-1": 133, "symmetry": "A1g", "allowed_in": "Raman", "gruneisen_parameter": 2.0, "slope_cm-1_per_GPa": 1.8, "kinetic_energy_and_motion": "Sr 65%, Sn 23%"}, {"frequency_cm-1": 147, "symmetry": "A2u", "allowed_in": "infrared", "gruneisen_parameter": 2.2, "slope_cm-1_per_GPa": 2.2, "kinetic_energy_and_motion": "Sr 62%, Sn 21%, O 17%"}, {"frequency_cm-1": 176, "symmetry": "A1g", "allowed_in": "Raman", "gruneisen_parameter": 1.79, "slope_cm-1_per_GPa": 2.1, "kinetic_energy_and_motion": "Sn 55%, Sr 35%"}, {"frequency_cm-1": 189, "symmetry": "Eu", "allowed_in": "infrared", "gruneisen_parameter": 0.9, "slope_cm-1_per_GPa": 1.2, "kinetic_energy_and_motion": "O 90%"}, {"frequency_cm-1": 191, "symmetry": "A1g", "allowed_in": "Raman", "gruneisen_parameter": 1.89, "slope_cm-1_per_GPa": 2.5, "kinetic_energy_and_motion": "Sr 96%"}, {"frequency_cm-1": 201, "symmetry": "Eu", "allowed_in": "infrared", "gruneisen_parameter": 0.65, "slope_cm-1_per_GPa": 0.9, "kinetic_energy_and_motion": "O 97%"}, {"frequency_cm-1": 203, "symmetry": "B2u", "allowed_in": "neither Raman nor infrared", "gruneisen_parameter": 0.51, "slope_cm-1_per_GPa": 0.7, "kinetic_energy_and_motion": "O 100%"}, {"frequency_cm-1": 212, "symmetry": "Eg", "allowed_in": "Raman", "gruneisen_parameter": 1.02, "slope_cm-1_per_GPa": 1.5, "kinetic_energy_and_motion": "O 97%"}, {"frequency_cm-1": 224, "symmetry": "A2u", "allowed_in": "infrared", "gruneisen_parameter": 1.89, "slope_cm-1_per_GPa": 2.9, "kinetic_energy_and_motion": "Sn 62%, Sr 20%, O 18%"}, {"frequency_cm-1": 228, "symmetry": "B1g", "allowed_in": "Raman", "gruneisen_parameter": 0.73, "slope_cm-1_per_GPa": 1.1, "kinetic_energy_and_motion": "O 100%"}, {"frequency_cm-1": 232, "symmetry": "Eg", "allowed_in": "Raman", "gruneisen_parameter": 0.63, "slope_cm-1_per_GPa": 1.0, "kinetic_energy_and_motion": "O 96%"}, {"frequency_cm-1": 234, "symmetry": "B2u", "allowed_in": "neither Raman nor infrared", "gruneisen_parameter": 0.73, "slope_cm-1_per_GPa": 1.2, "kinetic_energy_and_motion": "O 100%"}, {"frequency_cm-1": 237, "symmetry": "Eu", "allowed_in": "infrared", "gruneisen_parameter": 0.65, "slope_cm-1_per_GPa": 1.1, "kinetic_energy_and_motion": "O 70%, Sn 29%"}, {"frequency_cm-1": 248, "symmetry": "Eu", "allowed_in": "infrared", "gruneisen_parameter": 0.69, "slope_cm-1_per_GPa": 1.2, "kinetic_energy_and_motion": "O 65%, Sn 33%"}, {"frequency_cm-1": 250, "symmetry": "Eg", "allowed_in": "Raman", "gruneisen_parameter": 0.62, "slope_cm-1_per_GPa": 1.1, "kinetic_energy_and_motion": "O 66%, Sn 31%"}, {"frequency_cm-1": 281, "symmetry": "A2u", "allowed_in": "infrared", "gruneisen_parameter": 0.33, "slope_cm-1_per_GPa": 0.6, "kinetic_energy_and_motion": "O 64%, Sn 34%"}, {"frequency_cm-1": 404, "symmetry": "A1g", "allowed_in": "Raman", "gruneisen_parameter": 0.84, "slope_cm-1_per_GPa": 2.3, "kinetic_energy_and_motion": "O 87%"}, {"frequency_cm-1": 406, "symmetry": "A2u", "allowed_in": "infrared", "gruneisen_parameter": 0.64, "slope_cm-1_per_GPa": 1.8, "kinetic_energy_and_motion": "O 80%, Sn 20%"}, {"frequency_cm-1": 607, "symmetry": "A2u", "allowed_in": "infrared", "gruneisen_parameter": 1.7, "slope_cm-1_per_GPa": 7.0, "kinetic_energy_and_motion": "O 94%; stretches Sn–O"}, {"frequency_cm-1": 613, "symmetry": "A1g", "allowed_in": "Raman", "gruneisen_parameter": 1.36, "slope_cm-1_per_GPa": 5.7, "kinetic_energy_and_motion": "O 94%; stretches Sn–O"}, {"frequency_cm-1": 701, "symmetry": "Eu", "allowed_in": "infrared", "gruneisen_parameter": 2.15, "slope_cm-1_per_GPa": 10.3, "kinetic_energy_and_motion": "O 94%; stretches Sn–O"}, {"frequency_cm-1": 703, "symmetry": "Eg", "allowed_in": "Raman", "gruneisen_parameter": 2.09, "slope_cm-1_per_GPa": 10.0, "kinetic_energy_and_motion": "O 94%; stretches Sn–O"}, {"frequency_cm-1": 703, "symmetry": "Eu", "allowed_in": "infrared", "gruneisen_parameter": 2.11, "slope_cm-1_per_GPa": 10.1, "kinetic_energy_and_motion": "O 94%; stretches Sn–O"}, {"frequency_cm-1": 738, "symmetry": "A2u", "allowed_in": "infrared", "gruneisen_parameter": 1.52, "slope_cm-1_per_GPa": 7.6, "kinetic_energy_and_motion": "O 94%; stretches Sn–O"}, {"frequency_cm-1": 762, "symmetry": "A1g", "allowed_in": "Raman", "gruneisen_parameter": 1.43, "slope_cm-1_per_GPa": 7.4, "kinetic_energy_and_motion": "O 96%; stretches Sn–O"}], "bulk_modulus_GPa": 147, "percent_change_of_axes_for_1_percent_of_volume": {"a": 0.34, "c": 0.32}}, "structure": {"cell": {"a": 4.063, "c": 28.78}, "sites": [["Sr", "4e", 0, 0, 0.2963], ["Sr", "4e", 0, 0, 0.4304], ["Sn", "2a", 0, 0, 0], ["Sn", "4e", 0, 0, 0.1416], ["O", "4c", 0, 0.5, 0], ["O", "4e", 0, 0, 0.0706], ["O", "4e", 0, 0, 0.2126], ["O", "8g", 0, 0.5, 0.14]], "relaxed_in": "r²SCAN", "starting_structure": "a calculated one from the Open Quantum Materials Database"}, "ground_state": {"method": "r²SCAN", "program": "dft", "energy_above_hull_meV_per_atom": 20, "magnetic_order": "none"}, "notes_on_the_results": {"notes": ["Its harmonic spectrum, by frozen waves, has a mode of 159i cm⁻¹ at q = (1/2, 1/2, 1/2), so the crystal may distort at 0 K, and all of this is for the undistorted structure."]}, "run_times": {"this_property": ["r²SCAN relaxation in a fixed cell, 5 runs (17 atoms, 243 k-points): from 9 s (3 steps) to 15 s (4 steps) on 16 vCPUs (AMD EPYC), summing to 58 s.", "r²SCAN DFPT Γ-point phonons with their ground state, 3 runs (17 atoms, 49 k-points): 22 to 23 s each on 16 vCPUs (AMD EPYC), summing to 67 s.", "Together these used 33 vCPU-minutes."]}}